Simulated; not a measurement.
{"formula": "TiO2", "space_group": "P2_1/c", "property": "point defect", "of": {"defect": "S on O's site", "site": ["O", "4e", 0.0537, 0.742, 0.5366]}, "method": {"name": "HSE06 supercell at one k-point, with the atoms held where r²SCAN left them after a search in PBEsol, and corrected for its size", "program": "VASP 6.6.1, with our DFT code for the band gap and the permittivities, and pydefect 0.10.1 for the correction"}, "notes": ["VASP then ran HSE06 on six of the defect's structures and on the perfect cell, with the atoms held. Those are the states that were stable in r²SCAN or might become so, and the hybrid hasn't tested any other charge. The valence-band top is the perfect cell's highest level, moved by r²SCAN's step from its k-point to the true top, and the gap of 3.8 eV is HSE06's by our DFT code.", "No charge more positive than +4 was calculated, though it may reach one, so a level may be missing. An electron that might trap itself beside it wasn't sought. Only the nearest neighbours are listed, so longer bonds may be left out.", "In such a compound of Ti, HSE06's gap may be too wide as well as too narrow, and the levels' depths err with it.", "The remaining notes are on the crystal's structure and ground state.", "The gap in r²SCAN is typically 20 to 30% too narrow, by our tests."], "caution": "Some of these results are doubtful; see the notes after them.", "structure": {"cell": {"a": 4.804, "b": 4.866, "c": 5.04, "beta": 99.87}, "sites": [["Ti", "4e", 0.223, 0.0545, 0.2855], ["O", "4e", 0.0537, 0.742, 0.5366], ["O", "4e", 0.4365, 0.1777, 0.6477]], "relaxed_in": "r²SCAN", "starting_structure": "a calculated one from the Materials Project"}, "values": {"host_band_gap_eV": 3.84, "stable_charges": null, "transition_levels": [{"charges": "+4/0", "above_valence_band_eV": null, "below_conduction_band_eV": null}]}, "ground_state": {"method": "r²SCAN", "program": "our DFT code", "energy_above_hull_meV_per_atom": 41, "magnetic_order": "none"}, "notes_on_the_results": {"notes": ["Charges from +4 to −2 were calculated, in a supercell of 96 atoms whose images lie 10.1 Å apart. There, at one mean-value k-point, away from Γ, VASP relaxed 24 defect structures with PBEsol, and then, with r²SCAN, the best at each charge that the defect held. A relaxation stops, often at its first step in the second functional, once it is predicted to gain under 4 meV more in the first or 8 meV in the second, and that gain is counted. One that runs out of steps may have up to 50 meV left. The size correction (after Kumagai and Oba) uses a static permittivity of 21 to 30 by axis. Of two sites it is on the one that is lowest at a charge of 0, by 0.14 eV in PBEsol. Its other charges were started only there, and on another site its levels may differ.", "As the Fermi level rises through the gap, the defect's charge seems to go from +4 to 0. (+4/0) isn't settled: at a charge of +3, its electron might trap itself in so polar a crystal, and no distortion that would trap it was calculated. Whatever that state's energy, the charges +4 and +2 cross 2.68 eV above the valence-band top and 1.16 eV below the conduction-band bottom. The charge of 0 may not be stable at all, since the state at a charge of +3 may lie lower. No negative state was found to be stable in the gap.", "Counting from the valence-band top, the study from r²SCAN's energies, in the same gap, has (+4/0) unsettled at 2.09 eV.", "At a charge of 0, it has 4 Ti at 2.24 to 2.32 Å and 7 O at 2.54 to 2.71 Å, where O had 4 Ti at 1.99 to 2.22 Å and 7 O at 2.41 to 2.79 Å. At a charge of +4, it has 2 O at 1.56 to 1.61 Å, where O had 4 Ti at 1.99 to 2.22 Å and 2 O at 2.42 Å (of which 4 Ti are now 2.43 to 3.22 Å away and 1 O is now 3.04 Å away), and lies 1.4 Å off the site, and one Ti atom has moved 1.5 Å away from the defect's site.", "At a charge of +4, HSE06 leaves a force of 0.7 eV/Å, net of any in the perfect cell, on an atom, so that state might gain up to some tenths of an eV by relaxing.", "These further numbers aren't settled. By HSE06's own states, at +4, +3, +2, +1 and 0, (+4/0) lies 1.57 eV below the conduction-band bottom, and (+4/+3) lies 0.75 eV inside the conduction band.", "The remaining notes are on the crystal's structure and ground state.", "The crystal lies 41 meV per atom above another structure of this formula, a measured one (COD 7206075) in space group I4_1/amd.", "Another structure of this formula, a measured one (COD 9001681) in space group P4_2/mnm, lies 27 meV per atom below the crystal."], "on_the_method": {"known_error": "This sort of defect wasn't checked systematically, but donors' levels deeper than 0.1 eV were 0.3 eV from measured ones on average, and anion vacancies' 0.5 eV."}}, "run_times": {"this_property": ["Our DFT code, r²SCAN single point (12 atoms, 90 k-points): 7 s on 4 vCPUs (AMD EPYC).", "Our DFT code, HSE06 single point with band energies (12 atoms, 90 k-points, bands at 5 k-points): 59 s on 16 vCPUs (AMD EPYC).", "Our DFT code, r²SCAN single point with band energies (12 atoms, 160 k-points, bands at 4 k-points): 10 s on 4 vCPUs (AMD EPYC).", "Our DFT code, r²SCAN DFPT Γ-point phonons, permittivity and Born charges with their ground state (12 atoms, 126 k-points, further k-points of its own for the field's response): 22 s on 16 vCPUs (AMD EPYC).", "pydefect, finite-size charge corrections, 35 runs: 2 to 9 s each on 4 vCPUs, summing to 1.9 min.", "Its runs, timed or not, include those on the perfect crystal, and the semilocal search for the defect's structures."]}}